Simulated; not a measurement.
{"fragment": "CHCC", "formula": "C3H", "face": "PtSi(011)", "about": "Part of a network of reactions for the thermal atomic layer deposition of PtSi on itself. The slab was cut from the crystal at rev-vdW-DF2's lattice (a = 5.657, b = 3.626, c = 5.967 Å), and is 8.2 Å thick, with its lowest 50% of atoms held and Si outermost. In rev-vdW-DF2 it had the lowest surface energy of 37 endings of 9 low-index faces that aren't polar, each in its smallest cell, at chemical potentials midway between those of the film's equilibria with its two neighbouring solids. In rev-vdW-DF2's tests of this slab with Cl, CO and an adatom, a finer k-mesh than the energies' moved an energy of adsorption by up to 0.02 eV (1.4%), and more held layers by 0.11 eV (9.7%), where the percentages are of those energies' mean size.", "method": "Plane-wave PAW DFT. rev-vdW-DF2 made the structures and vibrations, from starts that learned potentials proposed, and r²SCAN+rVV10, optB88-vdW and RPBE are single points on those structures. optB88-vdW is close kin to rev-vdW-DF2, so their agreement shows little, and RPBE has no dispersion, so it binds large fragments too weakly. A star marks what is adsorbed. Each fragment is alone in its cell on a clean face, where a film that grows is crowded and rough. Energies are electronic, with no zero-point energy unless they say so. The slab is Pt48Si48, with its lowest 48 atoms held, in a cell of 1.58 nm² by 25 Å, with a dipole correction. Its k-mesh is 2×2 shifted for structures and 2×2 shifted for energies, which are extrapolated from a Gaussian smearing of 0.2 eV. Each energy had a search for lower electronic states. rev-vdW-DF2's also tested for a magnet, and the other methods have spin only where it found one. Free molecules and solids were relaxed in rev-vdW-DF2 too, in cells and meshes of their own, and each method has one cutoff for them and the slab. Atoms count as bonded within 1.22 times the sum of their covalent radii plus 0.1 Å, and hollows of different stacking aren't told apart. Wavenumbers are with the slab held still, so by the reduced mass the stretch of a bond to one of its atoms is too low, by up to about half where that atom is much the lighter.", "search": "The learned potential PET-MAD relaxed 112 starts, which were made by docking it at random sites. It then tried 64 changes to the lowest. Another learned potential relaxed 144 more starts. DFT relaxed 3 of the proposed structures.", "known_errors": ["Against 9 binding energies of H, O and small molecules on Ru, Rh and Ir, derived from measurements, the mean absolute error was 0.33 eV (29% of the mean size) in rev-vdW-DF2, 0.49 (43%) in r²SCAN+rVV10, 0.33 (29%) in optB88-vdW and 0.29 (25%) in RPBE. In rev-vdW-DF2, all of them were too strong. RPBE's error is mostly that of NH₃ and two alkanes, which it binds too weakly or not at all. In rev-vdW-DF2, 7 differences between them of over 0.2 eV (0.61 on average) were 25% off, and 100% had the right sign. So rev-vdW-DF2 missed our pass mark (0.2 eV and 25%, with differences under 50% off and 85% right in sign). Trends between faces are barely tested. No measured case had a halogen, a precursor or a large ligand, or was on Mo or a compound.", "A random 75 early fragments were searched again, about three times as hard and from another seed. In rev-vdW-DF2 that found a state over 0.1 eV lower (3% of a mean formation energy) in 6 of them, by at most 0.8 eV. The larger ones among them had had about 50 to 65 starts on PET-MAD, where later ones have 112."], "formation_energy_eV": {"reaction": "3 CH4(g) → CHCC* + 5.5 H2(g)", "rev-vdW-DF2": 5.53, "r²SCAN+rVV10": 5.88, "optB88-vdW": 5.42, "RPBE": 6.13, "range": "0.71 eV, 12% of their mean size (0.46 eV without RPBE)", "signs": "agree"}, "in_rev-vdW-DF2": {"bonded": "C to 1 Si (×2)", "bonds_to_the_slab_Å": {"C1–Si(s)": [1.79], "C3–Si(s)": [1.85]}, "own_bonds_Å": {"C1–C2": 1.27, "C2–C3": 1.35, "C3–H4": 1.09}, "bader_charge_e": -1.59, "bader_charges_e": {"C1": -0.69, "C2": -0.31, "C3": -0.69, "H4": 0.1}, "work_function_eV": {"clean": 5.07, "with_it": 5.14}, "largest_move_of_a_slab_atom_Å": 0.13, "poses_and_their_eV_above_it_on_the_structures_mesh": [["C to 1 Si (×2)", 0.0], ["C to 2 Pt and 1 Si; C to 1 Si", 0.13]], "structure_Å": "C1 0.00 0.00 1.69; C2 0.40 1.17 1.97; C3 0.81 2.45 1.81; H4 1.08 3.16 2.59; Si(s) -0.22 -0.54 0.00; Si(s) 0.98 2.77 -0.01"}, "run_times": ["a search for a fragment's poses with the learned potential PET-MAD (100 atoms): 508 s on 16 vCPUs (AMD EPYC).", "relaxations with a learned potential, and not DFT (100 atoms): 18 s on one shared H100.", "rev-vdW-DF2 relaxation of a slab, 4 runs (96 to 100 atoms): 43 to 697 s each on 16 vCPUs (AMD EPYC, Intel Xeon).", "rev-vdW-DF2 single point on a slab, with a search for lower electronic states, 3 runs (96 to 100 atoms): 25 to 345 s each on 16 vCPUs (AMD EPYC, Intel Xeon).", "r²SCAN+rVV10 single point on a slab, with a search for lower electronic states, 2 runs (96 to 100 atoms): 137 to 522 s each on 16 vCPUs (AMD EPYC, Intel Xeon).", "optB88-vdW single point on a slab, with a search for lower electronic states, 2 runs (96 to 100 atoms): 42 to 54 s each on 16 vCPUs (AMD EPYC).", "RPBE single point on a slab, with a search for lower electronic states, 2 runs (96 to 100 atoms): 25 to 164 s each on 16 vCPUs (AMD EPYC, Intel Xeon).", "rev-vdW-DF2 force constants of an adsorbate by finite differences in the DFT code (100 atoms): 473 s on 16 vCPUs (AMD EPYC)."]}